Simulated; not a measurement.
{"formula": "Ti6Sn2C", "space_group": "P-3m1", "property": "Mössbauer parameters", "of": {"nucleus": "119Sn"}, "method": {"name": "r²SCAN", "program": "dft", "known_error": "In our tests its isomer shifts missed 27 measured ones by 0.12 mm/s on average, and its splittings were typically a quarter off, and too large for tin(II)."}, "notes": ["The parameters are for atoms at rest. Velocities are for the γ ray of 23.87 keV. The splitting has the sign of eQVzz, for the excited level's tabulated quadrupole moment Q of −132 mb (Stone, IAEA, INDC(NDS)-0833, 2021).", "The hyperfine field rests on the calculated magnetic order, leaves out its orbital and dipolar parts, and isn't given as a value. At Sb in Pd₂MnSb it was 15% too large (Phys. Rev. C 13, OSTI 7362589).", "The isomer shift is against CaSnO₃ or SnO₂, from the density at the nucleus by a straight line that is fitted to the measured shifts of 27 sites. How well it ranks similar crystals hasn't been tested.", "Spin–orbit coupling is left out, which can move the gradients at and beside Sn. In our tests it moved some heavy elements' by next to nothing, and Bi's in Bi₂Se₃ by over half.", "The gradients are those of the magnetic state, whose order, uneven filling of the orbitals or slight distortion can give a site a gradient or an asymmetry that the structure's symmetry forbids."], "caution": "The crystal's structure or ground state is in some doubt; see the notes after the results.", "values": {"sites": {"Sn": {"isomer_shift_mm_per_s": 1.5, "quadrupole_splitting_mm_per_s": -0.05, "Vzz_1e21_V_per_m2": 0.58, "asymmetry": 0, "Vzz_axis": "along c", "contact_hyperfine_field_T": null}}}, "structure": {"cell": {"a": 5.928, "c": 4.868}, "sites": [["Ti", "6i", 0.1647, 0.8353, 0.2561], ["Sn", "2d", "1/3", "2/3", 0.7549], ["C", "1a", 0, 0, 0]], "relaxed_in": "r²SCAN", "starting_structure": "a guess, made by putting other elements into another crystal's structure, and relaxing or resizing it with learned potentials"}, "ground_state": {"method": "r²SCAN", "program": "dft", "energy_above_hull_meV_per_atom": 7, "magnetic_order": "antiferromagnetic", "kind_of_order_is_decided_in_this_method": false}, "notes_on_the_results": {"notes": ["At Sn the calculation gives a contact hyperfine field of size 2.3 T.", "By Löwdin's projections, Sn's valence shell holds 1.38 s and 3.43 p electrons, of which the p orbital along the axis of Vzz holds 1.16 electrons, and the two across it 1.13 each on average. These counts move charge from anions to cations, so they compare only between sites with like neighbours, and to about 0.03 electron. In our tests an imbalance of under 0.2 electron followed the gradient poorly. In a few test crystals an s electron was worth about +3.6 mm/s of shift, and a p electron −0.4.", "The remaining notes are on the crystal's structure and ground state.", "Learned potentials relaxed some other structures of this formula and put them higher, and DFT didn't calculate them, so one may still be lower.", "The magnetic order is undecided, since the lowest states are too close to rank with confidence. DFT often gives a metal weak moments that the real one lacks, so this one's may not be real."]}, "run_times": {"this_property": ["r²SCAN single point with electric field gradients, 2 runs (9 atoms, spin-polarised): 86 s (1,440 k-points) and 1.8 min (3,264 k-points) on 16 vCPUs (AMD EPYC).", "r²SCAN single point (9 atoms, 750 k-points, spin-polarised): 30 s on 16 vCPUs (AMD EPYC).", "Together these used 59 vCPU-minutes."]}}